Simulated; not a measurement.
{"formula": "Sr3Co(CN)3", "space_group": "P6_3/m", "property": "electric field gradients and quadrupole couplings", "method": {"name": "r²SCAN", "program": "dft", "known_error": "In our tests on 74 crystals, 83 quadrupole couplings of various elements lay typically 10% from the measured ones, and within 25% four times in five, though small ones can be far off."}, "notes": ["The gradients are for atoms at rest. Vzz is the tensor's principal value of largest size. A coupling is the size of eQVzz/h, for the isotope's tabulated quadrupole moment Q (Stone, IAEA, INDC(NDS)-0833, 2021).", "The remaining notes are on the crystal's structure and ground state.", "The gap in r²SCAN is typically 20 to 30% too narrow, by our tests."], "caution": "Some of these results are doubtful; see the notes after them.", "structure": {"cell": {"a": 8.68, "c": 5.389}, "sites": [["Sr", "6h", 0.372, 0.0656, 0.25], ["Co", "2c", "1/3", "2/3", 0.25], ["C", "6h", 0.1492, 0.6957, 0.25], ["N", "6h", 0.0236, 0.7248, 0.25]], "relaxed_in": "r²SCAN", "starting_structure": "a calculated one from the Materials Project"}, "values": {"sites": {"Sr": {"Vzz_1e21_V_per_m2": 6.32, "asymmetry": 0.41, "isotope": "87Sr", "quadrupole_coupling_size_MHz": 46.6, "highest_NQR_line_MHz": 7.66}, "Co": {"Vzz_1e21_V_per_m2": 0.94, "asymmetry": 0.0, "Vzz_axis": "along c", "isotope": "59Co", "quadrupole_coupling_size_MHz": 9.53, "highest_NQR_line_MHz": 2.04}, "C": {"Vzz_1e21_V_per_m2": -5.26, "asymmetry": 0.23}, "N": {"Vzz_1e21_V_per_m2": 3.5, "asymmetry": 0.93, "isotope": "14N", "quadrupole_coupling_size_MHz": 1.73, "highest_NQR_line_MHz": 1.7}}}, "ground_state": {"method": "r²SCAN", "program": "dft", "energy_above_hull_meV_per_atom": 0, "magnetic_order": "none"}, "notes_on_the_results": {"notes": ["By Löwdin's projections, Co's d orbitals hold 7.78 electrons, and dxy + dx²−y² − (dxz + dyz)/2 − dz² is −0.43, with z along the axis of Vzz. These counts move charge from anions to cations, so they compare only between sites with like neighbours, and to about 0.03 electron. A positive imbalance makes Vzz more positive, but uneven p orbitals, which aren't counted, often outweigh it.", "Where the asymmetry is near 1, Vzz's sign and axis say little."]}, "run_times": {"this_property": ["r²SCAN single point with electric field gradients (20 atoms, 175 k-points): 13 s on 4 vCPUs (AMD EPYC).", "r²SCAN single point (20 atoms, 175 k-points): 38 s on 4 vCPUs (AMD EPYC).", "Together these used 3.4 vCPU-minutes."]}}